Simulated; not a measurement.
{"formula": "Ti2Nb6Rh", "space_group": "C2/m", "property": "Bader charges", "method": {"name": "r²SCAN, with Bader's analysis of the density", "program": "our DFT code", "known_error": "In our tests on over 100 crystals, our DFT code's and VASP's mean charges of an element differed by 0.01 e in the median, and by about 0.3 e at most, in perchlorates, where our DFT code's match a calculation with all the electrons."}, "notes": ["Sites are numbered by element in the order of the structure's list, and are given only where an element's atoms differ by 0.05 e or more.", "A Bader charge is not an oxidation state: in a salt it's usually smaller, and in an alloy it also counts how the atoms share the space.", "Our own script averages the atoms' charges, and gives any maximum of the density on a bond between two like atoms of a non-metal or metalloid to those atoms.", "Electrons between the atoms, as in an electride, count as an atom's unless the density has a maximum there."], "structure": {"cell": {"a": 13.492, "b": 4.686, "c": 5.324, "beta": 113.47}, "sites": [["Ti", "4i", 0.1085, 0, 0.5342], ["Nb", "4i", 0.2236, 0, 0.117], ["Nb", "4i", 0.3344, 0, 0.6663], ["Nb", "4i", 0.4472, 0, 0.2259], ["Rh", "2a", 0, 0, 0]], "relaxed_in": "r²SCAN", "starting_structure": "a calculated one from the Alexandria database"}, "values": {"mean_charges_e": {"Ti": 0.99, "Nb": -0.04, "Rh": -1.73}, "charges_of_unlike_sites_e": {"Nb1": -0.03, "Nb2": -0.12, "Nb3": 0.03}, "mean_basin_volumes_Å3": {"Ti": 11.7, "Nb": 18.2, "Rh": 22.1}}, "ground_state": {"method": "r²SCAN", "program": "our DFT code", "energy_above_hull_meV_per_atom": 73, "magnetic_order": "none"}, "run_times": {"this_property": ["Our DFT code, r²SCAN single point with Bader charges (9 atoms, 576 k-points): 20 s on 16 vCPUs (AMD EPYC)."]}}